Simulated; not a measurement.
{"property": "formation energy of a vacancy, by several methods", "host": "SiO2", "host_structure": "α-quartz", "defect": "neutral vacancy of O", "charge": 0, "unpaired_electrons": 0, "definition": "The energy to take one atom of O out of the crystal and into half a free O₂ molecule in its triplet, which each method calculates in a box of 11 Å at Γ, with no empirical correction. The vacancy was relaxed from one slightly shaken start, and no other form or spin was sought. The neutral state needn't be the stable one.", "in_every_method": "The structures are r²SCAN's, in fixed supercells on the host's r²SCAN lattice, and the other methods' values are at those. A method shares the doubts of those that it builds on. There is no zero-point, thermal or spin–orbit term, and the two functionals have no added dispersion term. The values are for supercells with no spin polarisation, and a state with opposite moments on two parts of the defect can be lower.", "check_against_measurements": "The measured energies are few and unsure, and were converted to these references. Those of O vacancies are in MgO, SrO, BaO, Cu₂O and ThO₂, where ThO₂'s is of an ionised vacancy, and the methods agree far better with each other than with MgO's, BaO's and ThO₂'s. Those of F centres are in CsCl, CsBr and CsI.", "methods": [{"method": "r²SCAN", "program": "dft", "how": "Plane-wave PAW DFT at 520 eV, in 243 sites. The structures were relaxed with Γ alone, and the value is from single points with one mean-value k-point.", "known_error": "It missed 5 measured O vacancies by 0.98 eV on average (at worst 1.89 too low), and 3 F centres by 0.27.", "formation_energy_eV": 5.63}, {"method": "HSE06", "program": "dft", "how": "r²SCAN's value, plus the change from r²SCAN to HSE06 in self-consistent single points, in 72 sites at 520 eV with 2×2×2 k-points.", "known_error": "It missed 5 measured O vacancies by 1.25 eV on average (at worst 2.31 too low), and 3 F centres by 0.53.", "formation_energy_eV": 5.42}, {"method": "RPA+ on r²SCAN's orbitals", "program": "dft", "how": "r²SCAN's value, plus the change from r²SCAN to exact exchange with random-phase correlation and a local short-range correction, evaluated once on r²SCAN's orbitals. That is for the whole cell of 72 sites at 500 eV, without the cores' correlation, at the one k-point (½, ½, 0).", "known_error": "It missed 5 measured O vacancies by 0.90 eV on average (at worst 1.82 too low), and 3 F centres by 0.13.", "formation_energy_eV": 5.64, "each_run_with_its_scf": ["6.6 minutes on 32 vCPUs, with 14 GiB", "6.0 minutes on 32 vCPUs, with 14 GiB", "0.5 minutes on 32 vCPUs, with 3 GiB"]}, {"method": "RPA+ on HSE06's orbitals", "program": "dft", "how": "HSE06's value, plus the change from HSE06 to exact exchange with random-phase correlation and a local short-range correction, evaluated once on HSE06's orbitals. That is for the whole cell of 72 sites at 500 eV, without the cores' correlation, at the one k-point (½, ½, 0).", "known_error": "It missed 5 measured O vacancies by 0.86 eV on average (at worst 1.76 too low), and 3 F centres by 0.12.", "formation_energy_eV": 5.69, "each_run_with_its_scf": ["7.8 minutes on 32 vCPUs, with 17 GiB", "8.4 minutes on 32 vCPUs, with 17 GiB", "1.1 minutes on 32 vCPUs, with 3 GiB"]}, {"method": "CCSD(T) embedded in RPA+", "program": "dft", "how": "The value in RPA+ on HSE06's orbitals, plus the change when coupled cluster with singles, doubles and perturbative triples replaces it for 64 electrons on and around 8 O and 2 Si in the perfect crystal, and for the same region with its defect, in the same cell and at the same k-point. It keeps about 8 to 11 virtual natural orbitals for each occupied one, with an MP2 correction for more. The rest of the crystal stays in RPA+. The molecule is wholly in CCSD(T).", "known_error": "It missed 5 measured O vacancies by 0.84 eV on average (at worst 1.71 too low), and 3 F centres by 0.05. More virtual orbitals raised MgO's by 0.03 eV, but a Schottky pair's in NaCl by 0.27. No larger region was tried, and it could move a value by tenths of an eV.", "formation_energy_eV": 5.93, "each_run_with_its_scf_and_rpa": ["29.5 minutes on 32 vCPUs, with 42 GiB", "23.8 minutes on 32 vCPUs, with 36 GiB", "1.1 minutes on 32 vCPUs, with 3 GiB", "3.3 minutes on 32 vCPUs, with 8 GiB"]}], "warnings_in_those_runs": {"correlation_precision": "With these settings, the correlated method runs partly below double precision."}, "structures": {"about": "r²SCAN's places in the smaller cell, in Å, of the atoms near the change, in the perfect crystal and then with each defect. A star marks CCSD(T)'s region.", "unit_cell_ang": [[4.921, 0.0, 0.0], [-2.46, 4.262, 0.0], [0.0, 0.0, 5.416]], "supercell_ang": [[9.842, 0.0, 0.0], [-4.921, 8.523, 0.0], [0.0, 0.0, 10.833]], "atoms": ["O* 0.00 0.00 0.00 → absent", "Si* -0.06 -1.12 -1.17 → 0.02 -0.76 -1.00", "Si* 0.94 1.15 0.64 → 0.86 1.01 0.45", "O* -0.59 -2.50 -0.53 → -0.52 -2.07 -0.21", "O* 0.00 2.29 1.28 → -0.11 2.05 1.26", "O* 1.87 0.53 1.81 → 1.81 0.35 1.60", "O* -1.06 -0.61 -2.33 → -1.06 -0.40 -2.17", "O* 1.40 -1.35 -1.81 → 1.40 -1.24 -1.73", "O* 1.87 1.76 -0.53 → 1.84 1.89 -0.50", "O* -1.06 -0.61 3.08 → -1.12 -0.61 3.09"]}, "run_times": ["r²SCAN relaxation of the crystal, in the DFT code (9 atoms): 18 s on 16 vCPUs (AMD EPYC).", "r²SCAN relaxation, in the DFT code, 3 runs (2 to 242 atoms): 8 to 34 s each on 16 vCPUs (AMD EPYC).", "r²SCAN single point, in the DFT code, 5 runs (2 to 243 atoms): 11 to 32 s each on 16 vCPUs (AMD EPYC).", "HSE06 single point, in the DFT code, 3 runs (2 to 72 atoms): 15 to 46 s each on 16 vCPUs (AMD EPYC).", "RPA+ single point on r²SCAN's orbitals, in the DFT code, 2 runs (71 to 72 atoms): 361 to 398 s each on 32 vCPUs (AMD EPYC).", "RPA+ single point, in the DFT code, 2 runs (2 atoms): 34 to 67 s each on 32 vCPUs (Intel Xeon).", "RPA+ single point on HSE06's orbitals, in the DFT code, 2 runs (71 to 72 atoms): 471 to 504 s each on 32 vCPUs (AMD EPYC).", "CCSD(T) within RPA+ single point on HSE06's orbitals, in the DFT code, 2 runs (71 to 72 atoms): 1,429 to 1,774 s each on 32 vCPUs (AMD EPYC).", "CCSD(T) within RPA+ single point, in the DFT code (2 atoms): 201 s on 32 vCPUs (Intel Xeon)."]}